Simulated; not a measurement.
{"property": "core-level binding energies and their shifts (XPS)", "surface": "bare Ta(110)", "species": "What this step leaves on the surface.", "step": "Further dissociation, on bare Ta(110): first WCl₅ dissociates at its bond to Cl; and in this step the fragment gives Cl to the face", "equation": "WCl₄* → WCl₃* + Cl*", "notation": "A star marks what is bound to the surface.", "molecules": ["WCl₅, tungsten pentachloride"], "structure_from": "r²SCAN+rVV10 in our DFT code relaxed it, after a search with a learned potential. Nothing here shows that the step occurs, and the product may have lower forms.", "series": ["Core levels after a step on several surfaces: first WCl₅ dissociates at its bond to Cl; and in this step the fragment gives Cl to the face, changing the surface", "Core levels after a step on bare Ta(110): first MCl₅ dissociates at its bond to Cl; and in this step the fragment gives Cl to the face, changing the central atom M", "Core levels after a step on bare Ta(110): WCl₅ loses one Cl after another, the first as it arrives from the gas, changing the number of ligands already lost"], "slab": "The slab was cut from the bulk crystal, with 4 atomic layers. The lowest 2 are held at the bulk's places. Here its cell has 64 Ta, W and 5 Cl in all, on 1.23 nm², which makes 0.81 of the added species per nm².", "definition": "A binding energy is the energy that takes one electron out of that atom's core shell, with the other electrons relaxed and the nuclei held, as in the main line of an X-ray photoelectron spectrum (XPS). It counts from the Fermi level. For a shift from a gas, the clean face's work function is added. A shift is this line less the other, so that a positive one is a higher binding energy. Its initial-state part is the change in the depth of the shell's Kohn–Sham level without a hole, and its final-state part is the rest, which is negative where the hole is better screened. Satellites, multiplets and vibrations are left out.", "method": "Plane-wave PAW DFT in VASP 6.6.1, in r²SCAN, RPBE and PBEsol, all on that one structure, with a cutoff of 450 eV, real-space projectors, Gaussian smearing of 0.15 eV, a shifted 3×3 mesh, and the Coulomb kernel cut off across the vacuum. The PAW files are Ta_pv, W_sv_GW and Cl_GW. Each energy is the difference of two self-consistent total energies, with and without the hole (ΔSCF). The hole is spherical and has no spin, and the rest of the core is frozen. The runs have no spin. The electron goes to the Fermi level. Our own classical correction, for a charge and its mirror image with the calculated dipole, takes out the repulsion of the hole's periodic images. Charges are Bader's, from critic2, and count the hole's own. They're only a rough guide to a shift, since a hole makes its atom's basin swell, and the border between two atoms of one element moves easily. So a species' gain of Bader electrons overstates what the hole draws from the slab, most of all where its atom is bonded to the surface. A bond here is a distance within about 0.4 Å of the sum of two covalent radii.", "scale": "The calculation gives only differences, so each functional is made to match one measured line of each element, which no shift depends on: W 4f7/2 at 31.4 eV from the Fermi level in tungsten (as given by the X-Ray Data Booklet); Cl 2p3/2 at 207.39 eV in HCl gas (as given by Beach, 1985); Ta 4f7/2 at 21.6 eV from the Fermi level in tantalum (as given by the X-Ray Data Booklet).", "known_errors": "Our lab check was on faces of metals, clean and with atoms or small molecules. r²SCAN missed 19 measured shifts of the substrate's own top atoms by 0.07 eV on average, or 20% of their mean size (RPBE by 0.06 eV and PBEsol by 0.06 eV), and by 0.1 at most, and had the right sign in 15 of the 15 of 0.2 eV or more. It missed 34 binding energies by 0.20 eV on average, or 0.05% (RPBE by 0.26 eV and PBEsol by 0.27 eV), and by 0.7 at most. In a change of those from one species or surface to another it missed by 0.29 eV, or 23% of the changes' mean size. That met our own marks. It had no case like this one, with such a species on this sort of substrate, so these values' errors may be larger. A transition metal's own line in a compound is less sure: r²SCAN missed 6 measured shifts of Ti, Cr, Fe and Co between gases by 0.45 eV on average, or 18% (HSE06 by 0.30 eV). The scale of W is set in a metallic crystal, and carries over to other materials less well. On such scales r²SCAN's binding energies of gases were off from measurements by -0.1 to +0.1 eV for Sn, -1.2 to -0.3 eV for Ti, -1.1 to -0.3 eV for Cr, +0.3 to +0.4 eV for Fe and +0.2 to +0.9 eV for Co (at most 0.3%), and no other element was tested. A distance between such a line and another element's has that error too, and shifts between like compounds should be surer. On the molecules by which we chose the PAW files, r²SCAN's shifts differed on average from those of all-electron PySCF, whose whole core relaxes, by 0.07 eV for W (1%; 4 molecules; 0.03 eV in the final-state part alone), 0.09 eV for Cl (3%; 7 molecules; 0.03 eV in the final-state part alone) and 0.19 eV for Ta (6%; 3 molecules; 0.07 eV in the final-state part alone). In tests on Al, Cu or Ru, a line moved by 0.02 eV on average and 0.07 at most with the holes twice as far apart, at the same coverage (6 holes, in PBEsol); by 0.01 eV on average and 0.02 at most with a finer k-mesh (6 holes, in PBEsol); by 0.04 eV on average and 0.14 at most with a cutoff of 600 eV and exact projectors (6 holes, in r²SCAN). At the top of a tall species the holes' distance moved one by 0.11 eV. No thicker slab of a metal was tested. No shift of a surface species from a free molecule was checked against measurements, and such a one also has the error of the face's vacuum level. The lines are for this coverage, and include the field of the species in the other cells. In three PBEsol tests outside metals, a quarter of the coverage moved a line by 0.14 to 0.37 eV, or 14 to 27% of the species' change to the vacuum level. A line also depends on its structure: bonds 0.02 Å shorter moved one molecule's Hf 4f by 0.22 eV.", "doubts_on_the_structure": ["Each line's atom is described by its bonds in the structure that was used."], "substrate": {"about": "Its own lines are of a hole in a supercell of 64 atoms of the bulk crystal, at the slab's calculated lattice. The scales' crystals have lattices of their own, so even a pure metal's line can differ a little from the one that sets its scale.", "binding_energy_eV": {"Ta 4f7/2": {"r²SCAN": 21.57, "RPBE": 21.57, "PBEsol": 21.57}}, "clean_face's_work_function_eV": {"r²SCAN": 4.89, "RPBE": 4.66, "PBEsol": 4.88}, "work_function_with_the_species_in_r²SCAN_eV": 4.0}, "lines": [{"line": "W 4f7/2", "atom": "W1", "which_is": "W in Cl3W, bonded to 3 Cl, and to 4 Ta of the surface", "atoms_like_it_with_itself": 1, "bond_lengths_ang": {"Cl": [2.53, 2.54, 2.75], "surface Ta": [2.54, 2.57, 2.69, 3.08]}, "height_over_the_clean_face's_outermost_heavy_atom_ang": 1.8, "binding_energy_eV": {"r²SCAN": 30.79, "RPBE": 30.85, "PBEsol": 30.89}, "shifts": [{"from": "free WF6's W bonded to 6 F", "eV": {"r²SCAN": -10.19, "RPBE": -9.67, "PBEsol": -9.41}, "initial-state_part_in_r²SCAN_eV": -5.83, "final-state_part_in_r²SCAN_eV": -4.36}], "in_r²SCAN": {"bader_charge_without_and_with_the_hole_e": [0.04, -0.26], "species'_gain_of_bader_electrons_with_the_hole": 1.23, "correction_for_the_hole's_images_already_included_eV": 0.0}}, {"line": "Cl 2p3/2", "atom": "Cl2", "which_is": "Cl, bonded to 3 Ta of the surface", "atoms_like_it_with_itself": 2, "bond_lengths_ang": {"surface Ta": [2.55, 2.57, 2.62]}, "height_over_the_clean_face's_outermost_heavy_atom_ang": 1.9, "binding_energy_eV": {"r²SCAN": 199.7, "RPBE": 199.72, "PBEsol": 199.74}, "shifts": [{"from": "free HCl's Cl bonded to H", "eV": {"r²SCAN": -2.8, "RPBE": -3.01, "PBEsol": -2.77}, "initial-state_part_in_r²SCAN_eV": 1.43, "final-state_part_in_r²SCAN_eV": -4.23}], "in_r²SCAN": {"bader_charge_without_and_with_the_hole_e": [-0.73, -0.17], "species'_gain_of_bader_electrons_with_the_hole": 0.49, "range_of_the_like_atoms'_initial-state_shifts_from_this_one_eV": [0.0, 0.19], "correction_for_the_hole's_images_already_included_eV": 0.0}}, {"line": "Cl 2p3/2", "atom": "Cl3", "which_is": "Cl in Cl3W, bonded to W, and to 3 Ta of the surface", "atoms_like_it_with_itself": 3, "bond_lengths_ang": {"W": [2.54], "surface Ta": [2.61, 2.64, 2.83]}, "height_over_the_clean_face's_outermost_heavy_atom_ang": 2.0, "binding_energy_eV": {"r²SCAN": 200.13, "RPBE": 200.12, "PBEsol": 200.14}, "shifts": [{"from": "free HCl's Cl bonded to H", "eV": {"r²SCAN": -2.37, "RPBE": -2.61, "PBEsol": -2.37}, "initial-state_part_in_r²SCAN_eV": 2.06, "final-state_part_in_r²SCAN_eV": -4.43}], "in_r²SCAN": {"bader_charge_without_and_with_the_hole_e": [-0.72, -0.2], "species'_gain_of_bader_electrons_with_the_hole": 0.64, "range_of_the_like_atoms'_initial-state_shifts_from_this_one_eV": [-0.29, 0.03], "correction_for_the_hole's_images_already_included_eV": 0.0}}, {"line": "Ta 4f7/2", "atom": "Ta4", "which_is": "surface Ta bonded to 10 Ta, and to W and 2 Cl of the species", "atoms_like_it_with_itself": 1, "bond_lengths_ang": {"Ta": "2.76 to 3.48", "species W": [2.57], "species Cl": [2.72, 2.83]}, "height_over_the_clean_face's_outermost_heavy_atom_ang": 0.0, "binding_energy_eV": {"r²SCAN": 22.12, "RPBE": 22.08, "PBEsol": 22.08}, "shifts": [{"from": "the substrate's own line", "eV": {"r²SCAN": 0.56, "RPBE": 0.52, "PBEsol": 0.52}, "initial-state_part_in_r²SCAN_eV": 0.51, "final-state_part_in_r²SCAN_eV": 0.05}], "in_r²SCAN": {"bader_charge_without_and_with_the_hole_e": [0.31, -0.41], "correction_for_the_hole's_images_already_included_eV": 0.0}}, {"line": "Ta 4f7/2", "atom": "Ta5", "which_is": "surface Ta bonded to 10 Ta, and to 2 Cl and W of the species", "atoms_like_it_with_itself": 1, "bond_lengths_ang": {"Ta": "2.85 to 3.37", "species Cl": [2.61, 2.64], "species W": [3.08]}, "height_over_the_clean_face's_outermost_heavy_atom_ang": 0.1, "binding_energy_eV": {"r²SCAN": 22.39, "RPBE": 22.34, "PBEsol": 22.34}, "shifts": [{"from": "the substrate's own line", "eV": {"r²SCAN": 0.82, "RPBE": 0.77, "PBEsol": 0.78}, "initial-state_part_in_r²SCAN_eV": 0.93, "final-state_part_in_r²SCAN_eV": -0.11}], "in_r²SCAN": {"bader_charge_without_and_with_the_hole_e": [0.32, -0.37], "correction_for_the_hole's_images_already_included_eV": 0.0}}, {"line": "Ta 4f7/2", "atom": "Ta6", "which_is": "surface Ta bonded to 10 Ta, and to W and Cl of the species", "atoms_like_it_with_itself": 1, "bond_lengths_ang": {"Ta": "2.70 to 3.48", "species W": [2.54], "species Cl": [2.71]}, "height_over_the_clean_face's_outermost_heavy_atom_ang": -0.1, "binding_energy_eV": {"r²SCAN": 21.74, "RPBE": 21.72, "PBEsol": 21.73}, "shifts": [{"from": "the substrate's own line", "eV": {"r²SCAN": 0.18, "RPBE": 0.16, "PBEsol": 0.16}, "initial-state_part_in_r²SCAN_eV": 0.11, "final-state_part_in_r²SCAN_eV": 0.07}], "in_r²SCAN": {"bader_charge_without_and_with_the_hole_e": [0.2, -0.54], "correction_for_the_hole's_images_already_included_eV": 0.0}}, {"line": "Ta 4f7/2", "atom": "Ta7", "which_is": "surface Ta bonded to 10 Ta, and to Cl and W of the species", "atoms_like_it_with_itself": 1, "bond_lengths_ang": {"Ta": "2.79 to 3.48", "species Cl": [2.64], "species W": [2.69]}, "height_over_the_clean_face's_outermost_heavy_atom_ang": 0.1, "binding_energy_eV": {"r²SCAN": 22.18, "RPBE": 22.14, "PBEsol": 22.14}, "shifts": [{"from": "the substrate's own line", "eV": {"r²SCAN": 0.61, "RPBE": 0.57, "PBEsol": 0.57}, "initial-state_part_in_r²SCAN_eV": 0.65, "final-state_part_in_r²SCAN_eV": -0.04}], "in_r²SCAN": {"bader_charge_without_and_with_the_hole_e": [0.31, -0.42], "correction_for_the_hole's_images_already_included_eV": 0.0}}, {"line": "Ta 4f7/2", "atom": "Ta8", "which_is": "surface Ta bonded to 10 Ta, and to Cl of the species", "atoms_like_it_with_itself": 9, "bond_lengths_ang": {"Ta": "2.75 to 3.49", "species Cl": [2.53]}, "height_over_the_clean_face's_outermost_heavy_atom_ang": 0.1, "binding_energy_eV": {"r²SCAN": 22.04, "RPBE": 22.01, "PBEsol": 22.01}, "shifts": [{"from": "the substrate's own line", "eV": {"r²SCAN": 0.48, "RPBE": 0.44, "PBEsol": 0.45}, "initial-state_part_in_r²SCAN_eV": 0.55, "final-state_part_in_r²SCAN_eV": -0.07}], "in_r²SCAN": {"bader_charge_without_and_with_the_hole_e": [0.06, -0.62], "range_of_the_like_atoms'_initial-state_shifts_from_this_one_eV": [-0.02, 0.13], "correction_for_the_hole's_images_already_included_eV": 0.0}}], "agreement_of_the_functionals": {"shifts_whose_sign_they_agree_on": 8, "shifts_whose_sign_they_disagree_on": 0, "their_mean_span": "0.18 eV, or 8% of the shifts' mean size"}, "clean_face's_top_atoms'_binding_energies_in_r²SCAN_eV": ["Ta bonded to 10 Ta, 0.0 Å deep: 21.91", "Ta bonded to 14 Ta, 2.2 Å deep: 21.58"], "structure": {"about": "In Å, with z along the outward normal. The atoms with lines are numbered, and the rest of the species and the slab's nearest atoms follow.", "cell_ang": [[11.41, 0.0, 0.0], [-3.803, 10.757, 0.0], [0.0, 0.0, 19.0]], "atoms": ["W1 0.00 0.00 0.00", "Cl2 4.12 -2.82 0.10", "Cl3 2.50 0.40 0.18", "Ta4 0.88 1.60 -1.81", "Ta5 -2.05 1.56 -1.70", "Ta6 -1.13 -1.24 -1.90", "Ta7 1.65 -1.19 -1.75", "Ta8 -2.08 -6.62 -1.76", "Cl -1.37 -4.99 0.04", "Cl -0.60 2.67 0.20", "Cl -2.51 -0.19 0.18", "Ta -0.04 -3.78 -1.75", "Ta 2.73 -3.91 -1.74", "Ta 4.70 -1.12 -1.74", "Ta -0.14 4.27 -1.80", "Ta 3.75 1.59 -1.78", "Ta 5.64 -3.82 -1.78", "Ta -3.99 -1.19 -1.79", "Ta -2.04 -2.52 -4.09", "Ta -3.01 -3.88 -1.80", "Ta -1.14 -9.20 -1.81", "Ta 1.78 2.89 -4.08", "Ta -4.86 -6.49 -1.88", "Ta -2.98 -7.87 -4.11", "Ta -0.13 0.20 -4.11", "Ta 0.83 -2.52 -4.11", "Ta -1.09 2.90 -4.03", "Ta -1.08 -5.19 -4.03", "Ta -3.00 0.20 -4.04", "Ta 2.74 0.20 -4.04", "Ta 0.79 -6.49 -1.81", "Ta -0.13 -7.87 -4.04", "Ta 3.67 -2.49 -4.01", "Ta -3.93 -5.18 -4.09"]}, "run_times": ["the ground state of a slab in VASP, in PBEsol and then RPBE and then r²SCAN (70 atoms): 1,782 s on 16 vCPUs (Intel Xeon).", "a core hole of a slab in VASP, in PBEsol and then RPBE and then r²SCAN, 8 runs (70 atoms): 1,849 to 3,880 s each on 16 vCPUs (AMD EPYC, Intel Xeon)."]}